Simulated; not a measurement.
{"formula": "Rb3LuF6", "space_group": "C2/m", "property": "effective masses", "method": {"name": "r²SCAN without spin–orbit coupling or phonons, as the bare bands' conductivity masses, averaged over each edge's carriers at 300 K", "program": "The DFT code and BoltzTraP2 26.3.1", "known_error": "We have no test on bands as narrow as its holes', whose masses depend strongly on the functional, and whose real carriers often hop as small polarons, while in our tests the electrons' masses of 12 semiconductors were 8% off HSE06's."}, "notes": ["A carrier's mass is the harmonic mean over directions.", "The distance to the next band is the least at one k-point, among the states within 0.1 eV of the edge.", "Spin–orbit coupling on its heavy atoms can change the masses markedly.", "r²SCAN puts lutetium's filled 4f level too high, so it may form the valence top here or mix into it, where a real crystal's doesn't.", "Values are capped at 50 mₑ. A heavier mass is only rough, and the interpolation's noise can make it far too light.", "The remaining notes are on the crystal's structure and ground state.", "r²SCAN puts Lu's filled 4f levels above fluorine's 2p band, so a fluoride's gap can be too narrow in r²SCAN. In our tests two Lu fluorides' gaps lay 1.2 to 1.3 eV under those with Y in place of Lu, against 0.2 to 0.3 in HSE06.", "The gap of a halide in r²SCAN is typically 25 to 35% too narrow, by our tests."], "caution": "The crystal's structure or ground state is in some doubt; see the notes after the results.", "structure": {"cell": {"a": 11.231, "b": 6.548, "c": 6.708, "beta": 123.7}, "sites": [["Rb", "2a", 0, 0, 0], ["Rb", "4i", 0.244, 0, 0.7274], ["Lu", "2d", 0, 0.5, 0.5], ["F", "4i", 0.2892, 0, 0.1803], ["F", "8j", 0.0646, 0.2717, 0.3519]], "relaxed_in": "r²SCAN", "starting_structure": "a calculated one from the Alexandria database"}, "values": {"electron_mass_mₑ": 0.54, "electron_masses_by_direction_mₑ": {"at 8° from the normal to the bc plane": 0.51, "along b": 0.53, "at 8° from c": 0.57}, "electron_density_of_states_mass_mₑ": 0.53, "effective_density_of_conduction_states_at_300_K_per_cm3": 9.7e+18, "conduction_bottom_at": "Γ", "distance_to_the_next_conduction_band_eV": 2.51, "hole_mass_mₑ": "over 50", "hole_masses_by_direction_mₑ": {"at 12° from the normal to the bc plane": "over 50", "at 12° from c": "over 50", "along b": "over 50"}, "hole_density_of_states_mass_mₑ": "over 50", "valence_top_at": "Γ", "distance_to_the_next_valence_band_eV": 0.0}, "ground_state": {"method": "r²SCAN", "program": "dft", "energy_above_hull_meV_per_atom": 9, "magnetic_order": "none"}, "notes_on_the_results": {"notes": ["Holes, whose edge lies at Γ: 67 mₑ at 12° from the normal to the bc plane, 82 at 12° from c and 84 along b, with a harmonic mean of 77. Their density-of-states mass, with all bands and valleys, is 56 mₑ. Two bands meet at the edge, to within 5 meV.", "The interpolation failed our checks on a uniform k-mesh of 288 points, so these masses are from one of 729, with any finer points near the band edges.", "The remaining notes are on the crystal's structure and ground state.", "The crystal lies 9 meV per atom above another structure of this formula, one built by analogy with a form of Rb₃LuCl₆, in space group C2/c."]}, "run_times": {"this_property": ["r²SCAN single point with band energies, 2 runs (10 atoms, 48 k-points): 18 s (bands at 86 k-points) and 20 s (bands at 79 k-points) on 4 vCPUs (Intel Xeon).", "r²SCAN single point with band energies, 8 runs (10 atoms, 48 k-points): from 10 s (bands at 124 k-points) to 31 s (bands at 320 k-points) on 16 vCPUs (Intel Xeon), summing to 3.0 min.", "BoltzTraP2, band interpolation and Boltzmann transport, 2 runs (10 atoms, 8 bands): 7 s (261 irreducible k-points) and 15 s (786 irreducible k-points) on 4 vCPUs (Intel Xeon).", "Together these used 52 vCPU-minutes."]}}